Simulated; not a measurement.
{"formula": "Sn3Se2S2", "space_group": "C2/m", "property": "Bader charges", "method": {"name": "r²SCAN+rVV10, with Bader's analysis of the density", "program": "our DFT code", "known_error": "In our tests on over 100 crystals, our DFT code's and VASP's mean charges of an element differed by 0.01 e in the median, and by about 0.3 e at most, in perchlorates, where our DFT code's match a calculation with all the electrons."}, "notes": ["Sites are numbered by element in the order of the structure's list, and are given only where an element's atoms differ by 0.05 e or more.", "A Bader charge is not an oxidation state: in a salt it's usually smaller, and in an alloy it also counts how the atoms share the space.", "Our own script averages the atoms' charges, and gives any maximum of the density on a bond between two like atoms of a non-metal or metalloid to those atoms.", "The values leave out spin–orbit coupling."], "caution": "The crystal's structure or ground state is in some doubt; see the notes after the results.", "structure": {"cell": {"a": 15.03, "b": 3.884, "c": 6.374, "beta": 105.11}, "sites": [["Sn", "2a", 0, 0, 0], ["Sn", "4i", 0.2492, 0, 0.2623], ["Se", "4i", 0.4203, 0, 0.72], ["S", "4i", 0.1522, 0, 0.8501]], "relaxed_in": "r²SCAN+rVV10", "starting_structure": "a calculated one from the Alexandria database"}, "values": {"mean_charges_e": {"Sn": 1.15, "Se": -0.75, "S": -0.98}, "charges_of_unlike_sites_e": {"Sn1": 1.38, "Sn2": 1.03}, "mean_basin_volumes_Å3": {"Sn": 20.3, "Se": 32.4, "S": 27.0}}, "ground_state": {"method": "r²SCAN+rVV10", "program": "our DFT code", "energy_above_hull_meV_per_atom": 70, "magnetic_order": "none"}, "notes_on_the_results": {"notes": ["The remaining notes are on the crystal's structure and ground state.", "The crystal's relaxation moved far from the starting structure.", "Another structure of this formula, one from Alexandria in space group C2/m too but with its atoms arranged differently, lies 26 meV per atom below the crystal.", "In r²SCAN+rVV10, a gap as narrow as this crystal's is often half the real one, or less."]}, "run_times": {"this_property": ["Our DFT code, r²SCAN+rVV10 single point with Bader charges (7 atoms, 225 k-points): 24 s on 4 vCPUs (AMD EPYC)."]}}